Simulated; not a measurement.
{"formula": "CdBeSe2", "space_group": "Pna2_1", "property": "point defect", "of": {"defect": "Ni on Cd's site"}, "method": {"name": "r²SCAN supercell at one k-point, searched from several starting structures in PBEsol, corrected for its size, and set against HSE06's band edges", "program": "VASP 6.6.1, with our DFT code for the band edges and the permittivity, and pydefect 0.10.1 for the correction", "known_error": "Twenty-nine levels of Ti to Cu, nearly all in tetrahedral semiconductors, were 0.2 eV from measured ones on average, but both in gaps of over 3.5 eV were 0.8 too high; formation energies were 0.5 eV off for Schottky and Frenkel pairs, nearly all in halides, and a like calculation of neutral oxygen vacancies was 0.8 eV off."}, "notes": ["Charges from +4 to −2 were calculated, in a supercell of 64 atoms whose images lie 12.4 Å apart. There, at one mean-value k-point, away from Γ, VASP relaxed 33 defect structures with PBEsol, and then, with r²SCAN, the best at each charge that the defect held. A relaxation stops, often at its first step in the second functional, once it is predicted to gain under 4 meV more in the first or 8 meV in the second, and that gain is counted. One that runs out of steps may have up to 50 meV left. The size correction (after Kumagai and Oba) uses a static permittivity of 9.0 to 9.7 by axis.", "The remaining notes are on the crystal's structure and ground state.", "The gap in r²SCAN is typically 20 to 30% too narrow, by our tests."], "caution": "Some of these results are doubtful; see the notes after them.", "structure": {"cell": {"a": 6.785, "b": 8.032, "c": 6.525}, "sites": [["Cd", "4a", 0.0887, 0.1227, 0], ["Be", "4a", 0.0719, 0.6258, 0.0014], ["Se", "4a", 0.0534, 0.5982, 0.6575], ["Se", "4a", 0.109, 0.1518, 0.5961]], "relaxed_in": "r²SCAN", "starting_structure": "a calculated one from the Alexandria database"}, "values": {"host_band_gap_eV": 2.81, "stable_charges": [1, 0, -1], "further_charges_may_be_stable": true, "transition_levels": [{"charges": "+1/0", "above_valence_band_eV": 0.18, "below_conduction_band_eV": 2.63}, {"charges": "0/-1", "above_valence_band_eV": 1.89, "below_conduction_band_eV": 0.92}], "formation_energy_with_fermi_level_at_valence_band_top_eV": {"+2": 1.23, "+1": 0.43, "0": 0.61, "-1": 2.5, "-2": 5.71}, "formation_energy_with_fermi_level_in_mid_gap_eV": 0.61, "growth_for_these_energies": {"favours_the_defect": "most", "chemical_potentials_from_elements_at_0_K_eV": {"Ni": 0.0, "Cd": -0.83}, "in_equilibrium_with": ["the phases into which the crystal would decompose, in its place", "solid CdSe from the Materials Project", "solid NiSe from the Materials Project"]}, "unpaired_electrons": {"+1": 3, "0": 2, "-1": 1}, "capture_of_a_carrier": {"charge_before": -1, "captures": "hole", "zero_phonon_line_eV": 1.89, "relaxation_energy_eV": 0.2, "mean_phonon_energy_meV": 45, "huang_rhys_factor": 4.4, "classical_barrier_to_nonradiative_capture_eV": 3.66, "emission_peak_if_radiative_eV": 1.7, "emission_width_at_300_K_eV": 0.26}}, "ground_state": {"method": "r²SCAN", "program": "our DFT code", "energy_above_hull_meV_per_atom": 26, "magnetic_order": "none"}, "notes_on_the_results": {"notes": ["Aligned by the mean electrostatic potential, HSE06's valence-band top lies 0.30 eV below r²SCAN's, and its conduction-band bottom 0.13 eV above r²SCAN's, whose gap is 2.38 eV with the supercell's settings. Unless it is said below, a deep level stays put while those edges move, so its depth changes by that edge's shift.", "At a charge of 0, with two unpaired electrons and 82% of the atoms' spin on one Ni, it has 4 Se at 2.43 to 2.50 Å, where Cd had 4 Se at 2.65 Å. At a charge of −1, with one unpaired electron and 93% of the atoms' spin on one Ni, it has 4 Se at 2.44 to 2.49 Å, where Cd had 4 Se at 2.65 Å. At a charge of +1, with three unpaired electrons and 61% of the atoms' spin on one Ni, it has 4 Se at 2.40 to 2.43 Å, where Cd had 4 Se at 2.65 Å.", "At a charge of −2 it or the atoms near it can rearrange, but the best such structure that was found misses being stable by 0.39 eV where it comes nearest: it has 3 Se at 2.28 to 2.35 Å and 1 Cd at 2.68 Å, where Cd had 4 Se at 2.65 Å (of which 1 Se is now 3.35 Å away), and lies 0.8 Å off the site.", "These energies put the crystal 26 meV per atom above its competing phases of other formulas, which is within the functional's error, so it is taken as level with them, which narrows the chemical potentials' range or fixes them.", "At a charge of −1 the defect can capture a hole from the valence-band top, which frees 1.89 eV. The atoms then move, by 2.2 amu^½ Å in mass-weighted distance, and give 0.20 eV to phonons, so the emission peaks at 1.70 eV. Of that relaxation, 0.10 eV is the correction for the cell's size, mostly for the ions' polarisation beyond it. The motion and its forces are only those within the cell. By the forces that set off that motion, the phonons' mean energy is 45 meV, and so the Huang–Rhys factor is 4.4. That makes the band 0.22 eV wide at half its height in the cold, and 0.26 eV at 300 K. The two states' parabolas cross 3.7 eV up, which is the classical barrier to capture without light. Any error in HSE06's gap passes into these energies. Stiff modes rule the phonons' mean energy, so the Huang–Rhys factor is a lower bound. This isn't the light of a transition within Ni's own d or f shells, which wasn't calculated. In our tests in GaN, this method's emission peaks were 0.15 to 0.9 eV too low.", "Where Ni has a partly filled d or f shell, its levels are less sure, since r²SCAN misplaces such a shell. At a charge of +2 a state with two unpaired electrons lay lowest in PBEsol, but had some of its charge in a band. So the one that was kept, with no unpaired electrons, may be an excited state, and that charge more stable than it seems.", "These numbers aren't settled, and are only for information. With the Fermi level at the valence-band top, the formation energy came out at 3.24 eV at a charge of +4.", "With the Fermi level less than 0.31 eV below the conduction-band bottom its energy is below zero, so it would form until it had pushed the Fermi level back.", "At a charge of +2, where it isn't stable, the last carriers may be the band's own, which only so small a cell holds near the defect. The level (+1/0) lies inside r²SCAN's own valence band, and would leave the gap if it moved with that edge to HSE06's. An electron that might trap itself beside it wasn't sought. Only the nearest neighbours are listed, so longer bonds may be left out. HSE06 often makes so wide a gap too narrow, by a few tenths of an eV or, in the widest, by over 2 eV, so levels may lie further from one edge or both than is given, and one just inside the true gap may be missed. The edges' error also passes into the formation energies of charged states, and of those with a shallow or localised carrier."]}, "run_times": {"this_property": ["Our DFT code, r²SCAN single point (16 atoms, 36 k-points): 16 s on 4 vCPUs (AMD EPYC).", "Our DFT code, HSE06 single point (16 atoms, 36 k-points): 1.8 min on 16 vCPUs (AMD EPYC).", "Our DFT code, r²SCAN single point with band energies (16 atoms, 54 k-points, bands at 4 k-points): 22 s on 4 vCPUs (AMD EPYC).", "Our DFT code, r²SCAN DFPT Γ-point phonons, permittivity and Born charges with their ground state (16 atoms, 48 k-points, further k-points of its own for the field's response): 2.9 min on 16 vCPUs (AMD EPYC).", "pydefect, finite-size charge corrections, 36 runs: 2 to 3 s each on 4 vCPUs, summing to 78 s.", "Its runs, timed or not, include those on the perfect crystal, and any on an element, but not those behind its hull of competing phases."]}}